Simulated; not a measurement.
{"formula": "Na2Sc2Sb2O", "space_group": "I4/mmm", "property": "plasma frequency and Fermi velocity", "method": {"name": "r²SCAN", "program": "The DFT code and BoltzTraP2 26.3.1", "known_error": "In our tests on 28 metals, its plasma frequencies missed the measured ones by 13% in the median and were mostly too high, most of all in the magnets Fe and FeSn, at 1.7 and 2.6 times the measured."}, "notes": ["BoltzTraP2 interpolated the bands from 840 irreducible k-points. The sums over the Fermi surface are at 300 K, without spin–orbit coupling. The plasma frequency is Drude's, unscreened. All electrons are taken to have one mean free path λ, which isn't calculated. Correlations that make electrons heavier are left out."], "caution": "Some of these results are doubtful; see the notes after them.", "values": {"plasma_frequency_eV": 0.71, "rms_fermi_velocity_1e5_m_per_s": 3.11, "resistivity_times_mean_free_path_1e-16_ohm_m2": 322, "lowest_plasma_frequency_eV": 0.67, "highest_plasma_frequency_eV": 0.78, "resistivity_times_mean_free_path_along_best_axis_1e-16_ohm_m2": 288, "resistivity_times_mean_free_path_along_worst_axis_1e-16_ohm_m2": 342}, "structure": {"cell": {"a": 4.4, "c": 16.301}, "sites": [["Na", "4e", 0, 0, 0.1773], ["Sc", "4c", 0, 0.5, 0], ["Sb", "4e", 0, 0, 0.3752], ["O", "2a", 0, 0, 0]], "relaxed_in": "r²SCAN", "starting_structure": "a calculated one, made by putting other elements into a structure from the Materials Project or the Crystallography Open Database and relaxing it with the learned potential PET-OMat"}, "ground_state": {"method": "r²SCAN", "program": "dft", "energy_above_hull_meV_per_atom": 20, "magnetic_order": "none"}, "notes_on_the_results": {"notes": ["The plasma frequency is 0.67 eV in the ab plane and 0.78 along c, with a root mean square of 0.71. On their own k-mesh, these sums have 0.045 states per eV and atom at the Fermi level.", "The resistivity times λ is 342 × 10⁻¹⁶ Ω m² in the ab plane and 288 along c, with a harmonic mean of 322.", "In this method it has few carriers, whose number rests on a slight overlap of the bands, so these figures are only rough.", "The remaining notes are on the crystal's structure and ground state.", "The ground state's bands, in r²SCAN, touch or overlap only slightly, and that functional can close a real gap."]}, "run_times": {"this_property": ["r²SCAN single point with band energies, 2 runs (7 atoms, 400 k-points): 17 s (bands at 60 k-points) and 26 s (bands at 157 k-points) on 4 vCPUs (Intel Xeon).", "r²SCAN single point with band energies, 5 runs (7 atoms, 400 k-points): from 10 s (bands at 320 k-points) to 14 s (bands at 840 k-points) on 16 vCPUs (Intel Xeon), summing to 60 s.", "BoltzTraP2, band interpolation and Boltzmann transport, 4 runs (7 atoms, 4 bands): from 2 s (60 irreducible k-points) to 5 s (840 irreducible k-points) on 4 vCPUs (AMD EPYC), summing to 11 s.", "Together these used 20 vCPU-minutes."]}}